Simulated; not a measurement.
{"formula": "Y2Ga3", "space_group": "Fdd2", "property": "optical response and colour of a metal", "method": {"name": "r²SCAN", "program": "dft", "known_error": "In our tests on 21 metals, its reflectance near 633 nm missed the measured one by 4 percentage points in the median, but by 19 to 28 in copper, TiN and AuAl₂, and in an earlier test by 38 in VN."}, "notes": ["The spectrum is that of independent particles, without local fields or spin–orbit coupling. The free electrons' damping isn't calculated, but taken as 0.1 eV. The transitions between bands are smeared by 0.1 eV, and their lifetimes, which would smooth peaks and dips, are left out.", "A reflectance is a flat surface's at normal incidence, and the colour is that of its mirror reflection in daylight. They and ε are means over polarisations. The film is free-standing and has that mean ε, and the sunlight is AM1.5G. The sphere is far smaller than the wavelength, and a value for a range is a mean over photon energy. The dip is the lowest clear local minimum from 390 to 750 nm, and its place is only rough.", "The lowest plasmon is taken as the first energy at which ε₁ rises through zero with an ε₂ under 2, or under 5 if that zero is sharp. The strongest peak of energy loss can lie far higher. Over 8 eV ε₁ often grazes zero, so the plasmon can be many eV wide, and another zero could have counted. Its energy hasn't been tested against measurement."], "values": {"unscreened_plasma_energy_of_free_electrons_eV": 2.86, "least_unscreened_plasma_energy_over_polarisations_eV": 2.16, "polarisation_of_plasmon_and_onset": "along a", "lowest_plasmon_eV": 13.96, "interband_onset_eV": null, "reflectance_percent": {"450 nm": 48, "550 nm": 55, "633 nm": 56, "650 nm": 56}, "permittivity_at_633_nm": {"ε1": -0.99, "ε2": 21}, "dip_in_reflectance": {"wavelength_nm": 400, "reflectance_percent": 46}, "interband_ε2": {"0.5 eV": 67, "0.75 eV": 34, "1 eV": 32, "1.25 eV": 30, "1.5 eV": 29, "2 eV": 21, "3 eV": 14, "5 eV": 9.1}, "plasmonic_quality_−ε1/ε2_at_633_nm": 0.05, "colour_CIELAB": {"L*": 79, "a*": -1, "b*": 6, "C*": 6}, "sunlight_absorbed_by_an_opaque_piece_percent": 43, "daylight_through_a_10_nm_film_percent": 24, "width_of_hyperbolic_range_eV": 0.0, "absorption_of_a_small_sphere_in_water_um2_per_um3": {"400 to 700 nm": 15, "700 to 1350 nm": 4.7}, "mean_interband_ε2_from_800_to_2500_nm": 35}, "structure": {"cell": {"a": 10.06, "b": 14.706, "c": 5.778}, "sites": [["Y", "16b", 0.0789, 0.1985, 0], ["Ga", "8a", 0, 0, 0.1799], ["Ga", "16b", 0.0708, 0.1205, 0.5029]], "relaxed_in": "r²SCAN", "starting_structure": "a calculated one from the Alexandria database"}, "ground_state": {"method": "r²SCAN", "program": "dft", "energy_above_hull_meV_per_atom": 66, "magnetic_order": "none"}, "notes_on_the_results": {"notes": ["The free electrons' plasma energy is 2.86 eV (3.3 along a, 2.2 along b and 3.0 along c). The plasmon is given for light polarised along a, where the crystal conducts best. That polarisation's ε₁ first rises through zero at 1.12 eV, but with an ε₂ of 28 that is too damped to count as a plasmon. The lowest zero that is sharp, or has little loss, is the plasmon at 13.96 eV.", "For light polarised along a, the ε₂ of the transitions between bands is already over 1 at 0.3 eV, the lowest energy that is looked at, so no onset is given. A clear window, in which it stays under 1 just above the plasmon, is looked for only where the plasmon lies under 5 eV.", "At 633 nm, by axis, ε is −0.93 + 22i along a, −4.6 + 21i along b and 2.5 + 20i along c. Depending on the polarisation, it reflects 56% along a, 59% along b and 52% along c, a contrast of 7 points.", "The absorption of a small sphere of it in water has no strong, clear peak between 0.5 and 5 eV, but rises to 59 μm² per μm³ by 5 eV. The sphere's plasmon needs ε₁ near −3.5 and a small ε₂.", "From 1.25 eV to 2.93 eV, ε₁ is negative for one polarisation and positive for another, and that is the widest of several such stretches. But to count as hyperbolic it has to be larger in size than ε₂ in both, and no such range is 0.05 eV wide. Within that stretch it comes nearest at 2.16 eV, where ε is −3.6 + 19i along a, −2.6 + 20i along b and 3.3 + 19i along c.", "The remaining notes are on the crystal's structure and ground state.", "Another structure of this formula, one from Alexandria in space group Cmcm, lies 66 meV per atom below the crystal."]}, "run_times": {"this_property": ["r²SCAN single point with independent-particle optics (10 atoms, 324 k-points, 144 bands, k·p interpolation between the k-points): 1.9 min on 4 vCPUs (AMD EPYC)."]}}